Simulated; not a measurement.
{"formula": "YCu4Au3O12", "space_group": "Im-3", "property": "refractive index and optical absorption", "method": {"name": "r²SCAN by independent particles, moved to HSE06's gap, without excitons, local fields, phonons or spin–orbit coupling", "program": "dft", "known_error": "We have no test on magnets, and in our tests on 54 other crystals with direct gaps over 1.2 eV, it missed the refractive index measured below the gap by 3% on average."}, "notes": ["HSE06 can hold up moments and open a false gap in a compound of more than divalent copper that is really a metal.", "The onsets share the error of HSE06's gap. In our tests on nine magnetic oxides of copper, HSE06's gap was always wider than the measured one, by 1.4 eV on average.", "The remaining notes are on the crystal's structure and ground state.", "r²SCAN can choose the wrong magnetic order, or give one to a crystal that really has none."], "caution": "Some of these results are doubtful; see the notes after them.", "structure": {"cell": {"a": 7.446}, "sites": [["Y", "2a", 0, 0, 0], ["Cu", "8c", 0.25, 0.25, 0.25], ["Au", "6b", 0, 0.5, 0.5], ["O", "24g", 0, 0.1732, 0.294]], "relaxed_in": "r²SCAN", "starting_structure": "a calculated one from the Alexandria database"}, "values": {"refractive_index_at_long_wavelengths": 3.41, "electronic_permittivity": 11.6, "refractive_index_at_589_nm": 5.3, "abbe_number": null, "onset_of_direct_absorption_at_1_per_μm_eV": 2.15, "onset_above_band_gap_eV": 0.2, "onset_of_direct_absorption_at_10_per_μm_eV": 2.21, "direct_absorption_at_589_nm_per_μm": 0.039, "efficiency_of_an_ideal_solar_cell_0.5_μm_thick_by_direct_absorption_percent": 17.6}, "ground_state": {"method": "r²SCAN", "program": "dft", "energy_above_hull_meV_per_atom": 0, "magnetic_order": "antiferromagnetic"}, "notes_on_the_results": {"notes": ["Every transition is moved up by 1.29 eV, which makes the least direct gap 2.07 eV, as in HSE06. The band gap in HSE06 is 1.95 eV, and without phonons nothing is absorbed between the two.", "The transition across r²SCAN's least direct gap is forbidden or nearly so: its Kane energy 2|p|²/m is under 0.01 eV. No transition at that point up to 3.0 eV higher has a mean Kane energy of 1 eV.", "Up to 9 eV, the mean ε₂, smoothed by 0.1 eV, has peaks of 36 at 2.4 eV, 9.0 at 4.4 eV and 5.9 at 6.4 eV.", "Light of 589 nm lies above the direct gap, so the index there is the real part of a complex one, which we haven't tested and which can change fast with the wavelength. The index doesn't rise from 656 nm to 486, where it is 4.44 and 3.52, so it has no Abbe number.", "Sunlight (AM1.5G) offers 15.8 mA/cm² above the band gap of 1.95 eV, of which a film 500 nm thick on a mirror, with no reflection at its front, absorbs 11.7 by direct transitions. With only the radiative loss of a perfect absorber with that gap, a film's efficiency would be 17.6%. That is as uncertain as the absorption near the edge.", "The shift exceeds the gap that it corrects, so the strength of the absorption near the edge is uncertain. Where that absorption is strong, the index is uncertain too, even at long wavelengths. In a magnet one shift for all transitions is crude, and those within an ion's own shell, which colour many such crystals, are missing. If p, d or f levels of Au form a band edge, spin–orbit coupling mixes them, which can brighten a weak or forbidden transition, though not one that parity forbids.", "The remaining notes are on the crystal's structure and ground state.", "Without a U, the gap in r²SCAN of a compound with moments on an open d shell can be several times too narrow."]}, "run_times": {"this_property": ["HSE06 single point with band energies (40 atoms, 3×3×3 k-mesh, bands at 5 k-points, spin-polarised): 82 s on 32 vCPUs (Intel Xeon).", "r²SCAN single point with independent-particle optics (40 atoms, 5×5×5 k-mesh, 325 bands, k·p interpolation between the k-points, spin-polarised): 43 s on 16 vCPUs (AMD EPYC).", "r²SCAN single point with independent-particle optics (40 atoms, 5×5×5 k-mesh, 1 k-point for the optics, 59 empty bands, spin-polarised): 35 s on 16 vCPUs (AMD EPYC).", "Together these used 65 vCPU-minutes."]}}